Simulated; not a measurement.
{"formula": "Zr2SeS3", "space_group": "C2/m", "property": "self-trapping of a carrier as a small polaron", "of": {"carrier": "hole"}, "method": {"name": "r²SCAN+rVV10 supercell at one k-point, searched from several distortions in PBEsol, with the carrier's self-interaction avoided by taking its energy from an orbital of the distorted, neutral cell and its forces from a run with a twentieth of it", "program": "VASP 6.6.1, with our DFT code for the permittivities", "known_error": "In 34 cases in oxides and halides, of which only three were free holes, it agreed with measurement on whether a carrier traps itself."}, "notes": ["A starting distortion around a single atom was calculated for S and Se, and for no other element.", "Only a few of the crystal's bonds and sites were distorted, so a trap elsewhere isn't ruled out."], "caution": "The crystal's structure or ground state is in some doubt; see the notes after the results.", "structure": {"cell": {"a": 16.075, "b": 3.707, "c": 12.832, "beta": 130.54}, "sites": [["Zr", "4i", 0.2457, 0, 0.1206], ["Zr", "4i", 0.2528, 0, 0.626], ["Se", "4i", 0.1209, 0, 0.6865], ["S", "4i", 0.1314, 0, 0.1949], ["S", "4i", 0.3677, 0, 0.0549], ["S", "4i", 0.3662, 0, 0.5518]], "relaxed_in": "r²SCAN+rVV10", "starting_structure": "a calculated one from the Alexandria database"}, "values": {"trapping_energy_eV": 0.0}, "ground_state": {"method": "r²SCAN+rVV10", "program": "our DFT code", "energy_above_hull_meV_per_atom": 10, "magnetic_order": "none"}, "notes_on_the_results": {"notes": ["The supercell has 48 atoms, and its images lie 9.8 Å apart. In that cell, at one mean-value k-point, away from Γ, VASP relaxed seven starting distortions with PBEsol, in which none bound the hole, and then the likeliest of them with r²SCAN+rVV10. In r²SCAN+rVV10, at that k-point, the undistorted cell's highest filled orbital is 62% on S and 35% on Se, counting only what lies within spheres about the atoms.", "No self-trapped hole was found. From the likeliest starting structure it spread too far to count as localised in both functionals, even when the forces that it exerts on the atoms were artificially increased. So the trapping energy is given as 0. A large polaron, wider than the cell, isn't ruled out.", "The remaining notes are on the crystal's structure and ground state.", "At its size, the gap in r²SCAN+rVV10 is typically 20 to 40% too narrow, by our tests, and can be under half the real one."]}, "run_times": {"this_property": ["Our DFT code, r²SCAN single point, 2 runs (12 atoms): 14 s (36 k-points) and 24 s (135 k-points) on 4 vCPUs (AMD EPYC).", "Our DFT code, r²SCAN single point with band energies, 2 runs (12 atoms, 80 k-points): 9 s (bands at 69 k-points) and 15 s (bands at 157 k-points) on 16 vCPUs (AMD EPYC).", "Our DFT code, r²SCAN DFPT Γ-point phonons, permittivity and Born charges with their ground state (12 atoms, 80 k-points, 320-point k-mesh for the density and further k-points of its own for the field's response): 2.5 min on 16 vCPUs (AMD EPYC).", "pydefect, finite-size charge corrections: 5 s on 4 vCPUs (AMD EPYC)."]}}